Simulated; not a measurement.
{"formula": "Tl2Al2O(PO4)2", "space_group": "P-1", "property": "effective masses", "method": {"name": "r²SCAN without spin–orbit coupling or phonons, as the bare bands' conductivity masses, averaged over each edge's carriers at 300 K", "program": "The DFT code and BoltzTraP2 26.3.1"}, "notes": ["A carrier's mass is the harmonic mean over directions.", "The distance to the next band is the least at one k-point, among the states within 0.1 eV of the edge.", "Spin–orbit coupling on its heavy atoms can change the masses markedly.", "Coordinates of k are in the reciprocal axes of the conventional cell.", "The remaining notes are on the crystal's structure and ground state.", "The gap in r²SCAN is typically 20 to 30% too narrow, by our tests.", "With spin–orbit coupling a gap in r²SCAN is usually too narrow, so it needn't be nearer the real one than the gap without."], "caution": "Some of these results are doubtful; see the notes after them.", "values": {"electron_mass_mₑ": 1.4, "electron_masses_by_direction_mₑ": {"at 10° from [110]": 1.1, "at 18° from a": 1.5, "at 11° from the normal to the ab plane": 1.9}, "electron_density_of_states_mass_mₑ": 2.0, "effective_density_of_conduction_states_at_300_K_per_cm3": 7.1e+19, "conduction_bottom_at": "near k = (0, 0.4, −0.6)", "distance_to_the_next_conduction_band_eV": 0.92, "hole_mass_mₑ": 4.1, "hole_masses_by_direction_mₑ": {"at 16° from b": 1.8, "at 27° from the normal to the bc plane": 6.5, "at 2° from the normal to the ab plane": 34}, "hole_density_of_states_mass_mₑ": 6.7, "effective_density_of_valence_states_at_300_K_per_cm3": 4.4e+20, "valence_top_at": "zone-boundary point k = (0.5, 0, −0.5)", "distance_to_the_next_valence_band_eV": 0.24}, "structure": {"cell": {"a": 4.882, "b": 7.2, "c": 7.744, "alpha": 100.87, "beta": 108.07, "gamma": 109.55}, "sites": [["Tl", "2i", 0.1722, 0.8013, 0.6166], ["Al", "2i", 0.1675, 0.2382, 0.9828], ["P", "2i", 0.3935, 0.6769, 0.233], ["O", "1a", 0, 0, 0], ["O", "2i", 0.0825, 0.7055, 0.2], ["O", "2i", 0.3136, 0.4429, 0.201], ["O", "2i", 0.3631, 0.1876, 0.5668], ["O", "2i", 0.5057, 0.7399, 0.0779]], "relaxed_in": "r²SCAN", "starting_structure": "a calculated one from the Open Quantum Materials Database"}, "ground_state": {"method": "r²SCAN", "program": "dft", "energy_above_hull_meV_per_atom": 18, "magnetic_order": "none"}, "notes_on_the_results": {"notes": ["HSE06 puts the valence top at zone-boundary point k = (0.5, 0, 0), so the holes' masses may differ from these."], "on_the_method": {"known_error": "We have no test on bands as narrow as its holes', whose masses depend strongly on the functional, and whose real carriers often hop as small polarons."}}, "run_times": {"this_property": ["r²SCAN single point with band energies, 5 runs (15 atoms, 60 k-points): from 7 s (bands at 136 k-points) to 9 s (bands at 320 k-points) on 16 vCPUs, summing to 43 s.", "r²SCAN single point with band energies (15 atoms, 60 k-points, bands at 2 k-points): 19 s on 4 vCPUs (Intel Xeon).", "BoltzTraP2, band interpolation and Boltzmann transport (15 atoms, 3 bands, 651 irreducible k-points): 10 s on 4 vCPUs (AMD EPYC).", "Together these used 13 vCPU-minutes."]}}